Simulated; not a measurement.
{"formula": "ZrNbW", "space_group": "Imma", "property": "Bader charges", "method": {"name": "r²SCAN, with Bader's analysis of the density", "program": "our DFT code", "known_error": "In our tests on over 100 crystals, our DFT code's and VASP's mean charges of an element differed by 0.01 e in the median, and by about 0.3 e at most, in perchlorates, where our DFT code's match a calculation with all the electrons."}, "notes": ["A Bader charge is not an oxidation state: in a salt it's usually smaller, and in an alloy it also counts how the atoms share the space.", "Our own script averages the atoms' charges, and gives any maximum of the density on a bond between two like atoms of a non-metal or metalloid to those atoms.", "Electrons between the atoms, as in an electride, count as an atom's unless the density has a maximum there.", "The values leave out spin–orbit coupling."], "values": {"mean_charges_e": {"Zr": 1.35, "Nb": -0.05, "W": -1.3}, "mean_basin_volumes_Å3": {"Zr": 15.6, "Nb": 18.6, "W": 23.6}}, "structure": {"cell": {"a": 5.411, "b": 5.527, "c": 7.735}, "sites": [["Zr", "4e", 0, 0.25, 0.6236], ["Nb", "4a", 0, 0, 0], ["W", "4c", 0.25, 0.25, 0.25]], "relaxed_in": "r²SCAN", "starting_structure": "a calculated one from the Alexandria database"}, "ground_state": {"method": "r²SCAN", "program": "our DFT code", "energy_above_hull_meV_per_atom": 37, "magnetic_order": "none"}, "run_times": {"this_property": ["Our DFT code, r²SCAN single point with Bader charges (6 atoms, 9×9×9 k-mesh): 29 s on 4 vCPUs (AMD EPYC)."]}}